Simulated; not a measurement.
{"formula": "ScRuCu4", "space_group": "F-43m", "property": "Mössbauer parameters", "of": {"nucleus": "99Ru"}, "method": {"name": "r²SCAN", "program": "dft", "known_error": "In our tests its isomer shifts missed 11 measured ones by 0.06 mm/s on average, of a range of 1.9."}, "notes": ["The parameters are for atoms at rest. Velocities are for the γ ray of 89.4 keV.", "The isomer shift is against Ru metal, from the density at the nucleus by a straight line that is fitted to the measured shifts of 11 sites. Four of those are complex ions, which we calculated in salts of our own choice."], "values": {"sites": {"Ru": {"isomer_shift_mm_per_s": -0.38, "quadrupole_coupling_mm_per_s": 0}}}, "structure": {"cell": {"a": 6.81}, "sites": [["Sc", "4a", 0, 0, 0], ["Ru", "4c", 0.25, 0.25, 0.25], ["Cu", "16e", 0.6245, 0.6245, 0.6245]], "relaxed_in": "r²SCAN", "starting_structure": "a calculated one from the Alexandria database"}, "ground_state": {"method": "r²SCAN", "program": "dft", "energy_above_hull_meV_per_atom": 86, "magnetic_order": "none"}, "notes_on_the_results": {"notes": ["By Löwdin's projections, Ru's d orbitals hold 7.75 electrons. These counts move charge from anions to cations, so they compare only between sites with like neighbours, and to about 0.03 electron."]}, "run_times": {"this_property": ["r²SCAN single point with electric field gradients, 2 runs (6 atoms): 24 s (13×13×13 k-mesh) and 56 s (17×17×17 k-mesh) on 4 vCPUs (Intel Xeon).", "r²SCAN single point (6 atoms, 10×10×10 k-mesh): 25 s on 4 vCPUs (Intel Xeon).", "Together these used 7.0 vCPU-minutes."]}}